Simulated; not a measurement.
{"film": "amorphous In–Ga–Zn oxide (In:Ga:Zn = 2:3:1)", "defect": "an oxygen vacancy", "method": "Plane-wave PAW DFT in VASP 6.6.1, with the potentials In_d, Ga_d_GW, Zn, O and H, at 450 eV, in a periodic amorphous cell of about 72 metal atoms, made self-consistent at the one k-point (¼, ¼, ¼). Each run begins with a rough one in PBEsol, which in a charged cell gives a BRMIX warning, as it starts from neutral atoms. Every run is a single point at a structure that r²SCAN relaxed in our DFT code, in a cell that a learned potential had quenched. A defect's structure is a minimum from a search about one site. It needn't be the lowest there, nor its charge the stable one. The cell has one defect for about 100 O, and a uniform background cancels any charge. Its O are matched to the perfect film's by the least movement, which also names any vacant site, and a distance from the defect is from the nearest of that site and its H. The O K edge is the absorption of X-rays by one O's 1s electron, in the dipole approximation, as the mean of three polarisations. The cell is made self-consistent, without spin, with a whole 1s electron or half of one taken from that O and from the cell, in the meta-GGA r²SCAN or LAK. With that density held, the empty levels are found at four special k-points. A line's energy is its level, plus the cost in total energy of the whole hole in the same functional, plus one constant for each method, which puts crystalline ZnO's highest peak at 537.6 eV, the median of seven published spectra, which span 1.1 eV. Lines are Gaussians, 1 eV wide at half height, and there are no vibrations or excitations of a second electron. Everything is for 528 to 548 eV. The edge is where the cross-section first reaches 0.25 Mb, the mean energy is weighted by it, and a peak is a maximum that stands out by 3% of the highest. An initial-state shift is the depth of r²SCAN's 1s level with no hole, less the mean in the perfect cell. For that, the levels of the half of the atoms that lie furthest from the defect are aligned with the perfect cell's. The O is the hydroxyl's, or at a vacancy the one within 4 Å whose level the vacancy changes most, up or down. It's compared with the O at the same site of the perfect film. A film's spectrum would be the mean over all its O. The initial-state shifts aren't corrected for the charged defect's periodic images or background. In, Ga and Zn count as bonded to O within 2.65, 2.35 and 2.5 Å, and to H within 2.45, 2.2 and 2.25, and H to O within 1.3.", "film's_making": "The film is modelled by 8 cubic, periodic and stoichiometric cells of 174 atoms, with no surface and no hydrogen of their own. A learned potential cooled each from a melt, at 10 K/ps from 1,900 to 700 K, at no pressure. r²SCAN relaxed the cells to zero pressure, though a cube keeps a shear stress of about 1 GPa, and aged them: it put a vacancy (neutral, and +2) or a proton at each O, or a hydride beside each metal atom, relaxed, undid that and relaxed again, and kept any form that was over 0.04 eV lower with no O–O or metal–metal bond. A wider search can still find lower ones. A sputtered or ALD film isn't made so, and its structure may differ.", "known_errors": "At three sites in r²SCAN with a whole hole, a 3×3×3 mesh in place of the four k-points changed the cross-section by 1% on average, and moved the edge and peaks by at most 0.1 eV, though a faint peak can come or go. No larger cell was tried, and no second code has repeated a spectrum.", "lab_check": "Six measured peaks of crystalline β-Ga₂O₃, In₂O₃ and Mg(OH)₂ were compared with our nearest ones. On the scale that we had fixed beforehand, from the highest peaks of ZnO and MgO, r²SCAN's with a whole hole were 1.0 eV off on average, or 30% of the peaks' spacing, which misses our bar of 15%. That matched different peaks of MgO, so after seeing the spectra we set the scale here on ZnO alone. On it the miss is 0.5 eV (15%) with a whole hole in either functional, which is no fresh test. Half a hole does as well on the oxides, but gives no separate first peak in the hydroxide. The heights weren't checked, and we found no measured spectrum of a film like these or of a defect.", "series": "O K edges: oxygen vacancies in amorphous In–Ga–Zn oxide (In:Ga:Zn = 2:3:1)", "cell": {"name": "cell 1, site 86", "atoms_with_no_defect": "In24 Ga36 Zn12 O102", "side_Å": 13.03, "film's_density_g/cm³": 5.81}, "charge": "+2", "metals_about_the_vacant_site_in_the_perfect_film": "InGa2", "atoms_within_4_Å_of_the_defect_or_described_below,_by_their_numbers_in_this_cell,_xyz_in_Å": "the vacant site: 0.00 0.00 0.00; O 81: 0.90 1.46 1.42; Ga 35: 2.26 0.66 0.47; In 8: -0.38 -1.76 1.80; O 140: 2.54 -1.10 -0.11; O 159: -0.01 2.74 -0.79; O 156: 0.10 -2.87 0.12; O 147: -1.94 -0.53 2.18; O 132: 1.39 -1.11 2.59; O 97: -1.93 0.82 -2.60; Ga 29: -1.59 2.42 -1.71; In 16: 1.68 -2.59 -1.37; O 145: 2.79 1.68 -0.91; Ga 53: 1.43 2.45 -1.90; O 169: 0.60 -1.66 -2.94; Zn 67: 0.96 0.68 3.23; Zn 64: -0.49 -0.15 -3.43; Ga 32: 0.56 3.30 1.18; O 154: 1.05 1.33 -3.36; O 120: -3.89 -0.84 0.06", "about_this_form": ["The perfect film here is a lower form of the cell, to which the search for this defect led.", "The film doesn't go back once this defect is undone, so its changes include a lasting rearrangement."], "O": "atom 145", "is": "the most changed O within 4 Å", "neighbours_(and_how_many_O_each_metal_has)": "Ga at 1.80 Å (4 O), Ga at 1.85 Å (4 O), In at 2.28 Å (5 O)", "from_the_defect_Å": 3.38, "in_the_perfect_film": "Ga at 1.83 Å (5 O), Ga at 1.96 Å (5 O), In at 2.26 Å (5 O)", "moved_from_there_Å": 0.34, "initial-state_shift_in_r²SCAN_eV": -0.28, "of_which_the_change_from_the_perfect_film_eV": 0.48, "absorption_in_the_perfect_film": {"cross-section_in_Mb_at_every_0.5_eV_from_528_eV": {"r²SCAN, whole hole": "0.00 0.00 0.00 0.00 0.00 0.02 0.07 0.19 0.33 0.43 0.58 0.76 0.99 0.90 0.65 0.62 0.65 0.65 0.69 0.77 0.93 1.21 1.24 0.98 0.74 0.53 0.41 0.34 0.28 0.25 0.24 0.23 0.26 0.29 0.28 0.27 0.30 0.33 0.31 0.30 0.31", "r²SCAN, half a hole": "0.00 0.00 0.00 0.00 0.02 0.05 0.13 0.22 0.31 0.44 0.50 0.60 0.85 0.91 0.80 0.70 0.65 0.69 0.77 0.82 0.98 1.25 1.34 1.36 1.24 0.94 0.68 0.49 0.39 0.34 0.30 0.32 0.33 0.32 0.31 0.33 0.36 0.35 0.34 0.34 0.37", "LAK, whole hole": "0.00 0.00 0.00 0.00 0.00 0.02 0.08 0.20 0.33 0.42 0.56 0.75 0.96 0.87 0.65 0.63 0.65 0.64 0.67 0.73 0.87 1.13 1.18 0.95 0.75 0.55 0.40 0.33 0.28 0.25 0.23 0.23 0.26 0.28 0.27 0.27 0.30 0.32 0.31 0.30 0.31"}, "peaks_in_eV_(and_Mb)": {"r²SCAN, whole hole": "534.1 (1.01), 538.8 (1.28)", "r²SCAN, half a hole": "534.3 (0.92), 539.5 (1.36)", "LAK, whole hole": "534.1 (0.97), 538.8 (1.21)"}, "edge_eV": {"r²SCAN, whole hole": 531.71, "r²SCAN, half a hole": 531.68, "LAK, whole hole": 531.67}, "mean_energy_eV": {"r²SCAN, whole hole": 538.37, "r²SCAN, half a hole": 538.72, "LAK, whole hole": 538.37}}, "absorption_with_the_defect": {"cross-section_in_Mb_at_every_0.5_eV_from_528_eV": {"r²SCAN, whole hole": "0.00 0.00 0.00 0.00 0.00 0.01 0.03 0.08 0.23 0.45 0.66 0.83 0.84 0.73 0.63 0.63 0.67 0.78 0.94 1.00 1.00 1.05 1.00 0.89 0.72 0.51 0.38 0.33 0.30 0.30 0.30 0.29 0.29 0.32 0.36 0.37 0.34 0.34 0.35 0.34 0.34", "r²SCAN, half a hole": "0.00 0.00 0.00 0.00 0.00 0.01 0.05 0.12 0.23 0.36 0.54 0.75 0.84 0.71 0.62 0.63 0.68 0.80 0.90 0.97 1.12 1.25 1.32 1.33 1.08 0.75 0.57 0.48 0.44 0.41 0.37 0.35 0.37 0.40 0.42 0.40 0.39 0.40 0.39 0.38 0.39", "LAK, whole hole": "0.00 0.00 0.00 0.00 0.00 0.01 0.03 0.11 0.27 0.48 0.65 0.76 0.77 0.69 0.61 0.61 0.65 0.77 0.91 0.95 0.99 1.05 0.98 0.87 0.71 0.50 0.37 0.32 0.29 0.29 0.29 0.28 0.29 0.32 0.35 0.35 0.33 0.33 0.33 0.32 0.33"}, "peaks_in_eV_(and_Mb)": {"r²SCAN, whole hole": "533.7 (0.85), 538.6 (1.05), 545.3 (0.37)", "r²SCAN, half a hole": "533.9 (0.84), 539.3 (1.35), 545.0 (0.42)", "LAK, whole hole": "533.8 (0.78), 538.5 (1.05)"}, "edge_eV": {"r²SCAN, whole hole": 532.06, "r²SCAN, half a hole": 532.07, "LAK, whole hole": 531.96}, "mean_energy_eV": {"r²SCAN, whole hole": 538.62, "r²SCAN, half a hole": 539.02, "LAK, whole hole": 538.59}}, "change_from_the_perfect_film_eV": {"edge": {"r²SCAN, whole hole": 0.34, "r²SCAN, half a hole": 0.39, "LAK, whole hole": 0.29}, "mean energy": {"r²SCAN, whole hole": 0.25, "r²SCAN, half a hole": 0.29, "LAK, whole hole": 0.23}}, "run_times": ["r²SCAN ground state, with core levels and field gradients, in VASP, 2 runs (173 to 174 atoms): 734 to 914 s each on 16 vCPUs (AMD EPYC).", "r²SCAN single point with a core hole, and its absorption at that density, in VASP, 2 runs (173 to 174 atoms): 2,459 to 2,552 s each on 16 vCPUs (AMD EPYC, Intel Xeon).", "r²SCAN single point with half a core hole, and its absorption at that density, in VASP, 2 runs (173 to 174 atoms): 2,201 to 2,226 s each on 16 vCPUs (AMD EPYC, Intel Xeon).", "LAK single point with a core hole, and its absorption at that density, in VASP, 2 runs (173 to 174 atoms): 1,936 to 2,075 s each on 16 vCPUs (AMD EPYC, Intel Xeon).", "LAK ground state, with core levels and field gradients, in VASP, 2 runs (173 to 174 atoms): 714 to 3,813 s each on 16 vCPUs (AMD EPYC)."]}